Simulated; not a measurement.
{"formula": "C8H12I2N4Se2", "space_group": "P-1", "property": "Bader charges", "method": {"name": "r²SCAN+rVV10, with Bader's analysis of the density", "program": "our DFT code", "known_error": "In our tests on over 100 crystals, our DFT code's and VASP's mean charges of an element differed by 0.01 e in the median, and by about 0.3 e at most, in perchlorates, where our DFT code's match a calculation with all the electrons."}, "notes": ["Sites are numbered by element in the order of the structure's list, and are given only where an element's atoms differ by 0.05 e or more.", "A Bader charge is not an oxidation state: in a salt it's usually smaller, and in an alloy it also counts how the atoms share the space.", "Our own script averages the atoms' charges, and gives any maximum of the density on a bond between two like atoms of a non-metal or metalloid to those atoms.", "The values leave out spin–orbit coupling.", "The remaining notes are on the crystal's structure and ground state.", "In a crystal of molecules, the gap in r²SCAN+rVV10 was typically 35 to 45% narrower than by G₀W₀ in our tests.", "With spin–orbit coupling a gap in r²SCAN+rVV10 is usually too narrow, so it needn't be nearer the real one than the gap without."], "values": {"mean_charges_e": {"C": 0.51, "H": 0.17, "N": -1.33, "Se": 0.24, "I": -0.64}, "charges_of_unlike_sites_e": {"C1": 0.4, "C2": 0.9, "C3": 0.9, "C4": 0.31, "C5": 0.43, "C6": 0.39, "C7": 0.44, "C8": 0.31, "H1": 0.14, "H2": 0.07, "H3": 0.5, "H4": 0.5, "H5": 0.09, "H6": 0.06, "H7": 0.15, "H8": 0.16, "H9": 0.08, "H10": 0.07, "H11": 0.15, "H12": 0.08}, "mean_basin_volumes_Å3": {"C": 10.0, "H": 5.8, "N": 12.8, "Se": 29.7, "I": 52.6}}, "structure": {"cell": {"a": 6.63, "b": 10.322, "c": 11.91, "alpha": 68.14, "beta": 82.38, "gamma": 79.03}, "sites": [["C", "2i", 0.0182, 0.0638, 0.3022], ["C", "2i", 0.0151, 0.4648, 0.7262], ["C", "2i", 0.0988, 0.0668, 0.7789], ["C", "2i", 0.1433, 0.5665, 0.858], ["C", "2i", 0.1602, 0.0452, 0.2134], ["C", "2i", 0.2191, 0.3988, 0.1991], ["C", "2i", 0.3138, 0.4391, 0.2728], ["C", "2i", 0.3189, 0.0203, 0.6085], ["H", "2i", 0.0151, 0.1195, 0.3633], ["H", "2i", 0.0714, 0.6055, 0.9291], ["H", "2i", 0.1613, 0.924, 0.1018], ["H", "2i", 0.1897, 0.5724, 0.374], ["H", "2i", 0.2518, 0.4699, 0.8953], ["H", "2i", 0.2249, 0.648, 0.7915], ["H", "2i", 0.2815, 0.3373, 0.1429], ["H", "2i", 0.3066, 0.0815, 0.18], ["H", "2i", 0.3447, 0.9316, 0.577], ["H", "2i", 0.2901, 0.12, 0.5323], ["H", "2i", 0.4708, 0.417, 0.2969], ["H", "2i", 0.4518, 1.0218, 0.6526], ["N", "2i", 0.016, 0.46, 0.2001], ["N", "2i", 0.0849, 0.9638, 0.166], ["N", "2i", 0.1406, 0.006, 0.6945], ["N", "2i", 0.1667, 0.5228, 0.3171], ["Se", "2i", 0.2684, 0.3773, 0.675], ["Se", "2i", 0.281, 0.1461, 0.8353], ["I", "2i", 0.2508, 0.7128, 0.4931], ["I", "2i", 0.3775, 0.7735, 0.9955]], "relaxed_in": "r²SCAN+rVV10", "starting_structure": "a measured one from the Crystallography Open Database"}, "ground_state": {"method": "r²SCAN+rVV10", "program": "our DFT code", "energy_above_hull_meV_per_atom": 210, "magnetic_order": "none"}, "run_times": {"this_property": ["Our DFT code, r²SCAN+rVV10 single point with Bader charges (56 atoms, 72 k-points): 79 s on 16 vCPUs (Intel Xeon)."]}}